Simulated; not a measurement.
{"formula": "Ni3P2Se8", "space_group": "P-3m1", "property": "phonon spectrum", "method": {"name": "harmonic phonons by finite displacements in r²SCAN+rVV10", "program": "The DFT code for the forces and phonopy 4.13 for the interpolation, with our own scripts for the force constants and sums", "known_error": "In our tests of r²SCAN on insulators without moments, the highest optical frequency at Γ, without any longitudinal shift, was typically 1.3% from the measured one (91 crystals) and the entropy at 298 K 1.2% (62), with nine in ten within about 6 and 4%, but one soft polar mode was 30% too low."}, "notes": ["The force constants are from frozen waves at 4 distinct wavevectors, on a superlattice that is at least 13 Å across.", "The LO–TO splitting is from Born charges and ε∞ found by perturbation theory with r²SCAN.", "The optical frequencies at Γ are without the shift of the longitudinal modes.", "The sums over the modes are given whether or not the crystal survives to each temperature, and leave out anharmonicity and thermal expansion.", "An instability between the calculated wavevectors could be missed, as could a weak one to a uniform strain.", "The Debye temperature is that of a Debye spectrum with the same mean frequency, and can lie far from the usual one, which rests on the sound waves."], "caution": "Some of these results are doubtful; see the notes after them.", "structure": {"cell": {"a": 7.163, "c": 6.929}, "sites": [["Ni", "3e", 0.5, 0, 0], ["P", "2d", "1/3", "2/3", 0.3543], ["Se", "2d", "1/3", "2/3", 0.6555], ["Se", "6i", 0.179, 0.821, 0.1753]], "relaxed_in": "r²SCAN+rVV10", "starting_structure": "a calculated one from the Open Quantum Materials Database"}, "values": {"has_imaginary_modes": false, "highest_frequency_cm-1": 545, "optical_frequencies_at_gamma_cm-1": [61, 61, 63, 63, 81, 87, 87, 114, 114, 115, 121, 122, 122, 148, 148, 157, 157, 160, 171, 171, 185, 185, 232, 240, 268, 268, 280, 281, 286, 286, 374, 374, 383, 383, 517, 519], "highest_longitudinal_frequency_at_gamma_cm-1": 545, "frequencies_at_zone_boundary_cm-1": {"L": [28, 31, 48, 57, 58, 64, 65, 70, 74, 86, 104, 107, 122, 129, 135, 140, 140, 141, 150, 156, 161, 166, 181, 184, 184, 236, 237, 272, 274, 275, 280, 282, 284, 373, 377, 379, 384, 517, 521], "A": [31, 31, 35, 58, 58, 59, 59, 82, 84, 84, 115, 115, 119, 121, 121, 130, 149, 149, 156, 158, 158, 159, 170, 184, 184, 236, 242, 269, 269, 280, 282, 286, 286, 372, 372, 385, 385, 518, 544], "M": [33, 40, 51, 61, 61, 65, 67, 70, 72, 79, 103, 109, 117, 117, 133, 138, 140, 142, 152, 154, 162, 166, 184, 185, 189, 234, 236, 272, 273, 275, 281, 283, 284, 374, 375, 379, 384, 515, 517]}, "dispersion_cm-1": {"(ζ, 0, 0)": {"ζ = 0": [0, 0, 0, 61, 61, 63, 63, 81, 87, 87, 114, 114, 115, 121, 121, 122, 148, 148, 157, 158, 160, 171, 171, 185, 185, 232, 240, 268, 269, 279, 281, 286, 287, 373, 373, 383, 384, 517, 519], "ζ = 1/4*": [22, 25, 37, 61, 61, 63, 64, 76, 79, 83, 111, 113, 115, 120, 124, 128, 146, 146, 155, 160, 161, 163, 178, 185, 189, 233, 238, 270, 270, 278, 281, 285, 285, 374, 374, 381, 384, 516, 518], "ζ = 1/2": [33, 40, 51, 61, 61, 65, 67, 70, 72, 79, 103, 109, 117, 117, 133, 138, 140, 142, 152, 154, 162, 166, 184, 185, 189, 234, 236, 272, 273, 275, 281, 283, 284, 374, 375, 379, 384, 515, 517]}, "(ζ, ζ, 0)": {"ζ = 0": [0, 0, 0, 61, 61, 63, 63, 81, 87, 87, 114, 114, 115, 121, 121, 122, 148, 148, 157, 158, 160, 171, 171, 185, 185, 232, 240, 268, 269, 279, 281, 286, 287, 373, 373, 383, 384, 517, 519], "ζ = 1/3*": [43, 43, 46, 60, 64, 64, 67, 67, 75, 75, 96, 116, 116, 127, 127, 134, 142, 142, 145, 160, 160, 166, 186, 186, 187, 235, 235, 273, 273, 274, 280, 283, 283, 372, 378, 378, 384, 516, 516], "ζ = 1/2": [33, 40, 51, 61, 61, 65, 67, 70, 72, 79, 103, 109, 117, 117, 133, 138, 140, 142, 152, 154, 162, 166, 184, 185, 189, 234, 236, 272, 273, 275, 281, 283, 284, 374, 375, 379, 384, 515, 517]}, "(0, 0, ζ)": {"ζ = 0": [0, 0, 0, 61, 61, 63, 63, 81, 87, 87, 114, 114, 117, 121, 121, 121, 148, 148, 157, 157, 160, 171, 174, 185, 185, 233, 240, 268, 268, 279, 281, 286, 286, 373, 373, 383, 383, 517, 545], "ζ = 1/4*": [20, 21, 21, 59, 59, 61, 61, 82, 86, 86, 115, 115, 117, 121, 121, 126, 149, 149, 157, 157, 159, 164, 172, 184, 184, 234, 241, 269, 269, 280, 282, 286, 286, 373, 373, 384, 384, 518, 545], "ζ = 1/2": [31, 31, 35, 58, 58, 59, 59, 82, 84, 84, 115, 115, 119, 121, 121, 130, 149, 149, 156, 158, 158, 159, 170, 184, 184, 236, 242, 269, 269, 280, 282, 286, 286, 372, 372, 385, 385, 518, 544]}}, "density_of_states": {"bin_width_cm-1": 40, "percent_of_modes": [5, 17, 10, 19, 13, 5, 8, 8, 0, 10, 0, 0, 4, 2]}, "mean_frequency_cm-1": 191, "mean_frequency_by_element_cm-1": {"Ni": 197, "P": 361, "Se": 147}, "debye_temperature_of_the_mean_frequency_K": 367, "widest_gap_cm-1": 130, "branch_groups": [{"branches": 10, "range_cm-1": [0, 87], "kinetic_energy_percent": {"Se": 81, "Ni": 15}}, {"branches": 15, "range_cm-1": [96, 190], "kinetic_energy_percent": {"Se": 77, "Ni": 18}}, {"branches": 2, "range_cm-1": [232, 242], "kinetic_energy_percent": {"Se": 99}}, {"branches": 6, "range_cm-1": [268, 287], "kinetic_energy_percent": {"Ni": 79, "Se": 20}}, {"branches": 4, "range_cm-1": [372, 385], "kinetic_energy_percent": {"P": 77, "Se": 21}}, {"branches": 2, "range_cm-1": [515, 545], "kinetic_energy_percent": {"P": 82, "Se": 17}}], "zero_point_energy_meV_per_atom": 35.6, "vibrational_free_energy_meV_per_atom": {"50 K": 35, "100 K": 30, "200 K": 9, "298 K": -21, "600 K": -157, "1000 K": -395}, "vibrational_entropy_J_per_K_mol_atoms": {"50 K": 5.2, "100 K": 13.1, "200 K": 25.5, "298 K": 34.2, "600 K": 50.8, "1000 K": 63.3}, "isochoric_heat_capacity_J_per_K_mol_atoms": {"50 K": 7.9, "100 K": 14.8, "200 K": 20.7, "298 K": 22.7, "600 K": 24.3, "1000 K": 24.7}, "isochoric_specific_heat_at_298_K_J_per_g_K": 0.34, "mean_on_site_force_constant_N_per_m": {"Ni": 164, "P": 275, "Se": 140}, "rms_displacement_along_one_axis_at_298_K_Å": null, "rms_displacement_along_one_axis_at_0_K_Å": null, "rms_displacement_by_axis_at_298_K_Å": null}, "ground_state": {"method": "r²SCAN+rVV10", "program": "dft", "energy_above_hull_meV_per_atom": 121, "magnetic_order": "none"}, "notes_on_the_results": {"notes": ["No mode is imaginary at the wavevectors that were calculated. Between them the interpolation dips to 5i cm⁻¹ in a few modes, which is probably its own error.", "The zone's boundary is listed only where a wave doubles the cell. The softest mode there has 75% of its kinetic energy on Se and 17% on Ni.", "The displacements are unsettled and may be far off, and the sums at 50 to 200 K are less sure than the rest, since they rest on the longest waves, which the interpolation makes too soft.", "The dispersion's lines are in the reciprocal axes of the conventional cell, and run from Γ up to the wave that doubles the primitive cell. A point with * is interpolated, which is least sure for the lowest branches, and can make a real mode imaginary. At ζ = 0 the longitudinal modes have their shift for that direction. Here the interpolation may well make the lowest modes too soft.", "The remaining notes are on the crystal's structure and ground state.", "At its size, the gap in r²SCAN+rVV10 is typically 20 to 40% too narrow, by our tests, and can be under half the real one."]}, "run_times": {"this_property": ["r²SCAN+rVV10 single point (13 atoms, 6×6×6 k-mesh): 38 s on 4 vCPUs (Intel Xeon).", "r²SCAN+rVV10 single point, 42 runs: from 17 s (13 atoms, 6×6×6 k-mesh) to 3.4 min (26 atoms, 108 k-points) on 16 vCPUs, summing to 67 min.", "r²SCAN DFPT permittivity and Born charges with their ground state (13 atoms, 144 k-points, further k-points of its own for the field's response): 93 s on 16 vCPUs (Intel Xeon).", "phonopy, phonon spectrum and thermal properties from given force constants (13 atoms): 3 s on 4 vCPUs (AMD EPYC).", "phonopy, phonon density of states from given force constants (13 atoms): 2 s on 4 vCPUs (AMD EPYC).", "phonopy, phonon dispersion from given force constants (13 atoms): 2 s on 4 vCPUs (AMD EPYC).", "Together these used 18 vCPU-hours."]}}